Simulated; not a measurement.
{"formula": "YAl3N4", "space_group": "Cm", "property": "spontaneous polarisation and its reversal", "method": {"name": "r²SCAN, by the Berry phase along a path from a relaxed non-polar structure, at 0 K", "program": "The DFT code, with our own scripts for that structure, the path, the branch and the barrier", "known_error": "The error of these figures isn't known, since our tests against measurement counted no such run."}, "notes": ["Of four far references that were found, DFT was given only the two that a learned potential, PET-OMat, chose after relaxing each itself. No value here is the potential's.", "The search can miss a real ferroelectric, as in our tests it did NaNO₂, which reverses by turning its groups.", "The remaining notes are on the crystal's structure and ground state.", "The gap in r²SCAN is typically 20 to 30% too narrow, by our tests."], "caution": "Some of these results are doubtful; see the notes after them.", "values": {"spontaneous_polarisation_μC_per_cm2": null, "switching_barrier_upper_bound_meV_per_atom": null, "polar_well_depth_upper_bound_meV_per_atom": null, "ideal_switching_field_upper_bound_MV_per_cm": null}, "structure": {"cell": {"a": 11.845, "b": 3.27, "c": 5.734, "beta": 118.32}, "sites": [["Y", "2a", 0, 0, 0], ["Al", "2a", 0.236, 0, 0.8851], ["Al", "2a", 0.4981, 0, 0.4855], ["Al", "2a", 0.7509, 0, 0.4139], ["N", "2a", 0.0531, 0, 0.6809], ["N", "2a", 0.3038, 0, 0.2897], ["N", "2a", 0.5733, 0, 0.2668], ["N", "2a", 0.7878, 0, 0.784]], "relaxed_in": "r²SCAN", "starting_structure": "an ordered model of a disordered alloy, made by putting other elements into a structure from the Materials Project or the Crystallography Open Database and relaxing it with the learned potential PET-OMat"}, "ground_state": {"method": "r²SCAN", "program": "dft", "energy_above_hull_meV_per_atom": 276, "magnetic_order": "none"}, "notes_on_the_results": {"notes": ["This run failed a check, so its figures are only in these notes, as calculated, and aren't given as values. The route that was found is so long and so high that it says little of the crystal's own polarisation.", "The polarisation came out as 71.7 μC/cm², along [0.07 0 1]. The polarisation is the change from the reference, a non-polar structure halfway to the reversed crystal, on the one branch that the Berry phase follows over 10 points of a path from there to the crystal, which are interpolated and not relaxed. It is the charge that this route carries, and one that moves other atoms, or turns whole molecules, can give another size or the opposite sign.", "Relaxed with its symmetry held, the reference has space group P-1, and came out 133 meV per atom above the crystal.", "With its own axes and origin, it has a = 3.276 Å, b = 5.266 Å, c = 5.956 Å, alpha = 81.18°, beta = 75.85° and gamma = 86.09°, with Y at 1a (0, 0, 0), Al at 1f (0.5, 0, 0.5), Al at 2i (0.3161, 0.4814, 0.3243), N at 2i (0.2109, 0.334, 0.6638) and N at 2i (0.3902, 0.1685, 0.2231).", "From the reference to the crystal, the crystal's sites move along the polarisation by Y +1.10, Al1 −0.24, Al2 −0.05, Al3 +0.61, N1 −0.25, N2 −0.36, N3 +0.55 and N4 +0.07 Å, measured from the mean of the N atoms. The largest shift in any direction is 1.25 Å, of Y.", "Barrier to reversal: at most 227 meV per atom, at 51% of the way from the crystal to the reference. The points between the two are interpolated and not relaxed, so the hump may be far smaller or absent on a better path, and another route could be easier. Without the hump, the barrier would be the reference's own height.", "Ideal switching field: at most 191 MV/cm, from the path's steepest slope of the energy against the polarisation, with the whole crystal turning over at once. Real crystals switch at far lower fields, by moving the walls between domains, if they don't break down first.", "The path has a gap at every point that was calculated, and the reference's is 2.27 eV.", "Another reference, in space group P2/m, lies 44.9 meV per atom above the crystal, so the polar well is at most that deep. Its unrelaxed path's barrier is 388 meV per atom. By that route the polarisation would be 70.8 μC/cm² along [0.09 0 −1], since other atoms end in other places, and so more or less charge is carried across the crystal.", "The search found only far references, which take a large shear, or a shift of over 1.2 Å for some atom or 0.56 Å as a root mean square. A real crystal may well not switch by so long a route."]}, "run_times": {"this_property": ["The learned potential PET-OMat, screening of polarisation-switching paths (8 atoms, 4 paths): 19 s on 4 vCPUs (Intel Xeon).", "r²SCAN relaxation, 3 runs (8 atoms, 96 k-points): from 10 s (4 steps) to 20 s (13 steps) on 4 vCPUs (AMD EPYC), summing to 45 s.", "r²SCAN relaxation, 2 runs (8 atoms): 5 s (108 k-points, 2 steps) and 8 s (420 k-points, 3 steps) on 16 vCPUs (AMD EPYC).", "r²SCAN single point (8 atoms, 396 k-points): 8 s on 4 vCPUs (AMD EPYC).", "r²SCAN single point with band energies, 2 runs (8 atoms): 7 s (96 k-points, bands at 319 k-points) and 9 s (108 k-points, bands at 334 k-points) on 16 vCPUs (AMD EPYC).", "r²SCAN single point with band energies, 4 runs (8 atoms): from 6 s (96 k-points, bands at 46 k-points) to 7 s (108 k-points, bands at 15 k-points) on 4 vCPUs (AMD EPYC), summing to 26 s.", "r²SCAN single point with Berry-phase polarisation, 19 runs (8 atoms): from 12 s to 25 s (both of those: 700 k-points) on 16 vCPUs (AMD EPYC), summing to 6.0 min.", "r²SCAN single point with Berry-phase polarisation (8 atoms, 700 k-points): 33 s on 4 vCPUs (AMD EPYC).", "Together these used 1.9 vCPU-hours."]}}